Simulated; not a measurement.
{"formula": "KBiVCl6", "space_group": "P-31c", "property": "electric field gradients and quadrupole couplings", "method": {"name": "r²SCAN+U+rVV10 (U = 1 eV on V)", "program": "dft", "known_error": "In our tests on 74 crystals, none a known magnet or with a U, 83 quadrupole couplings lay typically 10% from the measured ones, but small ones can be far off, and in four salts with nearly degenerate d orbitals Fe's Mössbauer splittings were mostly 1.6 to 3 times too large."}, "notes": ["The gradients are for atoms at rest. Vzz is the tensor's principal value of largest size. A coupling is the size of eQVzz/h, for the isotope's tabulated quadrupole moment Q (Stone, IAEA, INDC(NDS)-0833, 2021, and for Bi arXiv:2503.19488). The gradients are calculated with harder PAW data than usual, which can change the gradients at elements other than Bi by about a tenth.", "Spin–orbit coupling is left out, which can move the gradients at and beside Bi. In our tests it moved some heavy elements' by next to nothing, and Bi's in Bi₂Se₃ by over half.", "The gradients are those of the magnetic state, whose order, uneven filling of the orbitals or slight distortion can give a site a gradient or an asymmetry that the structure's symmetry forbids. Where it makes a site's atoms differ, the largest is given. An NQR line leaves out the hyperfine field of that order, which would split it.", "The remaining notes are on the crystal's structure and ground state.", "In our tests on five chlorides and bromides, the gap in r²SCAN with a U was up to 1.5 eV too narrow.", "With spin–orbit coupling a gap in r²SCAN+U+rVV10 is usually too narrow, so it needn't be nearer the real one than the gap without.", "r²SCAN+U+rVV10 can choose the wrong magnetic order, or give one to a crystal that really has none."], "caution": "The crystal's structure or ground state is in some doubt; see the notes after the results.", "values": {"sites": {"K": {"Vzz_1e21_V_per_m2": -0.37, "asymmetry": 0.0, "isotope": "39K", "quadrupole_coupling_size_MHz": 0.537, "highest_NQR_line_MHz": 0.269}, "Bi": {"Vzz_1e21_V_per_m2": 6.29, "asymmetry": 0.0, "Vzz_axis": "along c", "isotope": "209Bi", "quadrupole_coupling_size_MHz": 64.2, "highest_NQR_line_MHz": 10.7}, "V": {"Vzz_1e21_V_per_m2": 0.109, "asymmetry": 0.0, "isotope": "51V", "quadrupole_coupling_size_MHz": 0.137, "highest_NQR_line_MHz": 0.029}, "Cl": {"Vzz_1e21_V_per_m2": -8.03, "asymmetry": 0.78, "isotope": "35Cl", "quadrupole_coupling_size_MHz": 15.9, "highest_NQR_line_MHz": 8.69}}}, "structure": {"cell": {"a": 6.778, "c": 13.124}, "sites": [["K", "2b", 0, 0, 0], ["Bi", "2c", "1/3", "2/3", 0.25], ["V", "2d", "2/3", "1/3", 0.25], ["Cl", "12i", 0.0242, 0.379, 0.6376]], "relaxed_in": "r²SCAN+U+rVV10 (U = 1 eV on V)", "starting_structure": "a calculated one from the Alexandria database"}, "ground_state": {"method": "r²SCAN+U+rVV10", "program": "dft", "energy_above_hull_meV_per_atom": 27, "magnetic_order": "ferromagnetic", "kind_of_order_is_decided_in_this_method": false}, "notes_on_the_results": {"notes": ["By Löwdin's projections, Bi's p orbital along the axis of Vzz holds 0.58 electrons, and the two across it 0.61 each on average. These counts move charge from anions to cations, so they compare only between sites with like neighbours, and to about 0.03 electron. In our tests an imbalance of under 0.2 electron followed the gradient poorly.", "The remaining notes are on the crystal's structure and ground state.", "The magnetic order is undecided, since the lowest states are too close to rank with confidence.", "The gap depends on the order: in r²SCAN+U+rVV10 and on the same k-points, another state, with opposed spins and no net moment, has a gap that is 0.06 eV wider."]}, "run_times": {"this_property": ["r²SCAN+U+rVV10 single point with electric field gradients (18 atoms, 75 k-points, spin-polarised, 800 eV cutoff): 35 s on 16 vCPUs (Intel Xeon).", "r²SCAN+U+rVV10 single point (18 atoms, 75 k-points, spin-polarised): 19 s on 16 vCPUs (Intel Xeon).", "Together these used 14 vCPU-minutes."]}}